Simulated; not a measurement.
{"formula": "PdPtTe4", "space_group": "P2/m", "property": "Bader charges", "method": {"name": "r²SCAN+rVV10, with Bader's analysis of the density", "program": "our DFT code", "known_error": "In our tests on over 100 crystals, our DFT code's and VASP's mean charges of an element differed by 0.01 e in the median, and by about 0.3 e at most, in perchlorates, where our DFT code's match a calculation with all the electrons."}, "notes": ["Sites are numbered by element in the order of the structure's list, and are given only where an element's atoms differ by 0.05 e or more.", "A Bader charge is not an oxidation state: in a salt it's usually smaller, and in an alloy it also counts how the atoms share the space.", "Our own script averages the atoms' charges, and gives any maximum of the density on a bond between two like atoms of a non-metal or metalloid to those atoms.", "Electrons between the atoms, as in an electride, count as an atom's unless the density has a maximum there.", "The values leave out spin–orbit coupling."], "structure": {"cell": {"a": 5.217, "b": 4.045, "c": 7.021, "beta": 90.24}, "sites": [["Pd", "1a", 0, 0, 0], ["Pt", "1f", 0, 0.5, 0.5], ["Te", "2m", 0.2665, 0, 0.3395], ["Te", "2n", 0.2575, 0.5, 0.8327]], "relaxed_in": "r²SCAN+rVV10", "starting_structure": "a calculated one from the Alexandria database"}, "values": {"mean_charges_e": {"Pd": -0.17, "Pt": -0.45, "Te": 0.15}, "charges_of_unlike_sites_e": {"Te1": 0.19, "Te2": 0.11}, "mean_basin_volumes_Å3": {"Pd": 18.5, "Pt": 20.9, "Te": 27.2}}, "ground_state": {"method": "r²SCAN+rVV10", "program": "our DFT code", "energy_above_hull_meV_per_atom": 1, "magnetic_order": "none"}, "run_times": {"this_property": ["Our DFT code, r²SCAN+rVV10 single point with Bader charges (6 atoms, 600 k-points): 11 s on 16 vCPUs (AMD EPYC)."]}}